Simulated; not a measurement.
{"formula": "Ba2PtGe3", "space_group": "Fmmm", "property": "electric field gradients and quadrupole couplings", "method": {"name": "r²SCAN", "program": "dft", "known_error": "These runs use's own PAW data, which differ from the ground state's."}, "notes": ["The gradients are for atoms at rest. Vzz is the tensor's principal value of largest size. A coupling is the size of eQVzz/h, for the isotope's tabulated quadrupole moment Q (Stone, IAEA, INDC(NDS)-0833, 2021). A site's number counts its element's sites in the structure's order.", "Spin–orbit coupling is left out, which can move the gradients at and beside Pt. In our tests it moved some heavy elements' by next to nothing, and Bi's in Bi₂Se₃ by over half.", "We haven't compared a gradient at Pt with measurement, so the known error doesn't cover it."], "caution": "Some of these results are doubtful; see the notes after them.", "structure": {"cell": {"a": 8.689, "b": 9.975, "c": 15.049}, "sites": [["Ba", "8f", 0.25, 0.25, 0.25], ["Ba", "8h", 0, 0.2473, 0], ["Pt", "8i", 0, 0, 0.1672], ["Ge", "8i", 0, 0, 0.3313], ["Ge", "16n", 0.2466, 0, 0.0846]], "relaxed_in": "r²SCAN", "starting_structure": "a calculated one from the Alexandria database"}, "values": {"sites": {"Ba1": {"Vzz_1e21_V_per_m2": -8.82, "asymmetry": 0.16, "isotope": "137Ba", "quadrupole_coupling_size_MHz": 50.3, "highest_NQR_line_MHz": 25.3}, "Ba2": {"Vzz_1e21_V_per_m2": -5.92, "asymmetry": 0.11, "isotope": "137Ba", "quadrupole_coupling_size_MHz": 33.8, "highest_NQR_line_MHz": 16.9}, "Pt": {"Vzz_1e21_V_per_m2": 31.7, "asymmetry": 0.02, "Vzz_axis": "along b"}, "Ge1": {"Vzz_1e21_V_per_m2": 5.89, "asymmetry": 0.27, "isotope": "73Ge", "quadrupole_coupling_size_MHz": 27.9, "highest_NQR_line_MHz": 4.62}, "Ge2": {"Vzz_1e21_V_per_m2": 6.11, "asymmetry": 0.1, "isotope": "73Ge", "quadrupole_coupling_size_MHz": 29.0, "highest_NQR_line_MHz": 4.82}}}, "ground_state": {"method": "r²SCAN", "program": "dft", "energy_above_hull_meV_per_atom": 21, "magnetic_order": "none"}, "notes_on_the_results": {"notes": ["By Löwdin's projections in the DFT code, Pt's d orbitals hold 9.06 electrons, and dxy + dx²−y² − (dxz + dyz)/2 − dz² is −0.14, with z along the axis of Vzz. These counts move charge from anions to cations, so they compare only between sites with like neighbours, and to about 0.03 electron. A positive imbalance makes Vzz more positive, but uneven p orbitals, which aren't counted, often outweigh it.", "The gradient at Pt is what is left of large parts that cancel.", "At Ba1, Ba2, Ge1 and Ge2, a coarser mesh of k-points may change the gradient by up to a quarter, or by 0.04 × 10²¹ V/m² where it is small."]}, "run_times": {"this_property": ["r²SCAN single point with electric field gradients (12 atoms, 600 k-points): 2.2 min on 4 vCPUs (Intel Xeon).", "r²SCAN single point with electric field gradients on a coarser k-mesh as a check (12 atoms, 288 k-points): 92 s on 4 vCPUs (Intel Xeon).", "r²SCAN single point (12 atoms, 288 k-points): 19 s on 16 vCPUs (AMD EPYC).", "Together these used 20 vCPU-minutes."]}}